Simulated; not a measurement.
{"formula": "LaCu4Ga", "space_group": "F-43m", "property": "band gap", "method": {"name": "HSE06, without phonons or spin–orbit coupling, but for the values that name the coupling", "program": "dft", "known_error": "In our tests on 80 compounds of Cu or Ag, HSE06 missed the measured gap by 0.35 eV on average, and was usually too narrow."}, "notes": ["HSE06's band edges were sought on its k-mesh, at points where the ground state's bands lie at or near their edges, and where its own levels pointed to a narrower gap. So a place that symmetry doesn't fix is usually taken from those bands, and is only rough.", "Coordinates of k are in the reciprocal axes of the conventional cell."], "caution": "The crystal's structure or ground state is in some doubt; see the notes after the results.", "values": {"band_gap_eV": 0.3, "gap_type": "indirect", "valence_top_at": "near k = (0.43, 0.43, 0.02)", "conduction_bottom_at": "Γ", "least_direct_gap_eV": 0.74, "least_direct_gap_at": "near k = (0.4, 0.4, 0)", "band_gap_with_spin_orbit_eV": 0.28}, "structure": {"cell": {"a": 7.232}, "sites": [["La", "4a", 0, 0, 0], ["Cu", "16e", 0.6232, 0.6232, 0.6232], ["Ga", "4c", 0.25, 0.25, 0.25]], "relaxed_in": "r²SCAN", "starting_structure": "a calculated one from the Alexandria database"}, "ground_state": {"method": "r²SCAN", "program": "dft", "energy_above_hull_meV_per_atom": 83, "band_gap_eV": 0.13, "magnetic_order": "none"}, "notes_on_the_results": {"notes": ["The gap with spin–orbit coupling is HSE06's, less the 0.02 eV that the coupling takes from the gap in r²SCAN on this structure.", "The remaining notes are on the crystal's structure and ground state.", "Another structure of this formula, one built by analogy with a form of CeCu₄Ga, in space group Cmmm, lies 76 meV per atom below the crystal."]}, "run_times": {"this_property": ["HSE06 single point with band energies, 3 runs (6 atoms, 6×6×6 k-mesh): from 36 s (bands at 5 k-points) to 67 s (bands at 11 k-points) on 16 vCPUs (Intel Xeon), summing to 2.3 min.", "r²SCAN+SOC single point with band energies (6 atoms, 6×6×6 k-mesh, with a search for the band edges over many further k-points): 18 s on 16 vCPUs (Intel Xeon).", "Together these used 42 vCPU-minutes.", "Of these, the runs added for a study of the band edges with spin–orbit coupling (methods run: r²SCAN+SOC) used 4.8 vCPU-minutes.", "A calculation may also rest on runs that weren't added for it."]}}